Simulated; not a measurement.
{"formula": "C23H22BrN3O3", "space_group": "P1", "property": "electric field gradients and quadrupole couplings", "method": {"name": "r²SCAN+rVV10", "program": "dft", "known_error": "In our tests on 74 crystals, 83 quadrupole couplings of various elements lay typically 10% from the measured ones, and within 25% four times in five, though small ones can be far off."}, "notes": ["The gradients are for atoms at rest. Vzz is the tensor's principal value of largest size. A coupling is the size of eQVzz/h, for the isotope's tabulated quadrupole moment Q (Stone, IAEA, INDC(NDS)-0833, 2021). A site's number counts its element's sites in the structure's order.", "Our tests had no ²H, and no ¹⁴N in a molecule. Where water or a CH₃, NH₃ or NH₄ group turns, a measured coupling is an average, and can be far smaller.", "The remaining notes are on the crystal's structure and ground state.", "In a crystal of molecules, the gap in r²SCAN+rVV10 was typically 35 to 45% narrower than by G₀W₀ in our tests."], "caution": "Some of these results are doubtful; see the notes after them.", "values": {"sites": {"C1": {"Vzz_1e21_V_per_m2": -1.19, "asymmetry": 0.35}, "C2": {"Vzz_1e21_V_per_m2": 3.69, "asymmetry": 0.87}, "C3": {"Vzz_1e21_V_per_m2": 2.97, "asymmetry": 0.09}, "C4": {"Vzz_1e21_V_per_m2": 2.84, "asymmetry": 0.19}, "C5": {"Vzz_1e21_V_per_m2": 2.74, "asymmetry": 0.13}, "C6": {"Vzz_1e21_V_per_m2": -3.82, "asymmetry": 0.94}, "C7": {"Vzz_1e21_V_per_m2": 2.61, "asymmetry": 0.39}, "C8": {"Vzz_1e21_V_per_m2": -3.19, "asymmetry": 0.11}, "C9": {"Vzz_1e21_V_per_m2": 4.86, "asymmetry": 0.21}, "C10": {"Vzz_1e21_V_per_m2": 2.62, "asymmetry": 0.2}, "C11": {"Vzz_1e21_V_per_m2": 1.81, "asymmetry": 0.3}, "C12": {"Vzz_1e21_V_per_m2": 2.98, "asymmetry": 0.05}, "C13": {"Vzz_1e21_V_per_m2": 0.62, "asymmetry": 0.06}, "C14": {"Vzz_1e21_V_per_m2": 2.31, "asymmetry": 0.71}, "C15": {"Vzz_1e21_V_per_m2": -3.51, "asymmetry": 0.65}, "C16": {"Vzz_1e21_V_per_m2": 2.76, "asymmetry": 0.23}, "C17": {"Vzz_1e21_V_per_m2": 3.02, "asymmetry": 0.05}, "C18": {"Vzz_1e21_V_per_m2": 2.86, "asymmetry": 0.2}, "C19": {"Vzz_1e21_V_per_m2": 1.88, "asymmetry": 0.54}, "C20": {"Vzz_1e21_V_per_m2": 2.72, "asymmetry": 0.4}, "C21": {"Vzz_1e21_V_per_m2": 1.7, "asymmetry": 0.89}, "C22": {"Vzz_1e21_V_per_m2": 2.9, "asymmetry": 0.15}, "C23": {"Vzz_1e21_V_per_m2": -1.08, "asymmetry": 0.61}, "H1": {"Vzz_1e21_V_per_m2": 2.7, "asymmetry": 0.08, "isotope": "2H", "quadrupole_coupling_size_MHz": 0.186, "highest_NQR_line_MHz": 0.144}, "H2": {"Vzz_1e21_V_per_m2": 2.89, "asymmetry": 0.05, "isotope": "2H", "quadrupole_coupling_size_MHz": 0.2, "highest_NQR_line_MHz": 0.152}, "H3": {"Vzz_1e21_V_per_m2": 2.71, "asymmetry": 0.08, "isotope": "2H", "quadrupole_coupling_size_MHz": 0.187, "highest_NQR_line_MHz": 0.144}, "H4": {"Vzz_1e21_V_per_m2": 2.66, "asymmetry": 0.01, "isotope": "2H", "quadrupole_coupling_size_MHz": 0.184, "highest_NQR_line_MHz": 0.139}, "H5": {"Vzz_1e21_V_per_m2": 2.87, "asymmetry": 0.07, "isotope": "2H", "quadrupole_coupling_size_MHz": 0.198, "highest_NQR_line_MHz": 0.152}, "H6": {"Vzz_1e21_V_per_m2": 2.85, "asymmetry": 0.07, "isotope": "2H", "quadrupole_coupling_size_MHz": 0.197, "highest_NQR_line_MHz": 0.151}, "H7": {"Vzz_1e21_V_per_m2": 2.84, "asymmetry": 0.03, "isotope": "2H", "quadrupole_coupling_size_MHz": 0.196, "highest_NQR_line_MHz": 0.149}, "H8": {"Vzz_1e21_V_per_m2": 2.71, "asymmetry": 0.08, "isotope": "2H", "quadrupole_coupling_size_MHz": 0.187, "highest_NQR_line_MHz": 0.144}, "H9": {"Vzz_1e21_V_per_m2": 3.0, "asymmetry": 0.06, "isotope": "2H", "quadrupole_coupling_size_MHz": 0.207, "highest_NQR_line_MHz": 0.159}, "H10": {"Vzz_1e21_V_per_m2": 2.81, "asymmetry": 0.06, "isotope": "2H", "quadrupole_coupling_size_MHz": 0.194, "highest_NQR_line_MHz": 0.148}, "H11": {"Vzz_1e21_V_per_m2": 2.79, "asymmetry": 0.03, "isotope": "2H", "quadrupole_coupling_size_MHz": 0.193, "highest_NQR_line_MHz": 0.146}, "H12": {"Vzz_1e21_V_per_m2": 2.77, "asymmetry": 0.03, "isotope": "2H", "quadrupole_coupling_size_MHz": 0.191, "highest_NQR_line_MHz": 0.145}, "H13": {"Vzz_1e21_V_per_m2": 2.75, "asymmetry": 0.07, "isotope": "2H", "quadrupole_coupling_size_MHz": 0.19, "highest_NQR_line_MHz": 0.146}, "H14": {"Vzz_1e21_V_per_m2": 2.91, "asymmetry": 0.07, "isotope": "2H", "quadrupole_coupling_size_MHz": 0.201, "highest_NQR_line_MHz": 0.154}, "H15": {"Vzz_1e21_V_per_m2": 2.53, "asymmetry": 0.02, "isotope": "2H", "quadrupole_coupling_size_MHz": 0.175, "highest_NQR_line_MHz": 0.132}, "H16": {"Vzz_1e21_V_per_m2": 2.87, "asymmetry": 0.06, "isotope": "2H", "quadrupole_coupling_size_MHz": 0.199, "highest_NQR_line_MHz": 0.152}, "H17": {"Vzz_1e21_V_per_m2": 2.86, "asymmetry": 0.06, "isotope": "2H", "quadrupole_coupling_size_MHz": 0.198, "highest_NQR_line_MHz": 0.151}, "H18": {"Vzz_1e21_V_per_m2": 2.71, "asymmetry": 0.02, "isotope": "2H", "quadrupole_coupling_size_MHz": 0.187, "highest_NQR_line_MHz": 0.142}, "H19": {"Vzz_1e21_V_per_m2": 3.61, "asymmetry": 0.17, "isotope": "2H", "quadrupole_coupling_size_MHz": 0.25, "highest_NQR_line_MHz": 0.198}, "H20": {"Vzz_1e21_V_per_m2": 2.64, "asymmetry": 0.03, "isotope": "2H", "quadrupole_coupling_size_MHz": 0.183, "highest_NQR_line_MHz": 0.138}, "H21": {"Vzz_1e21_V_per_m2": 2.87, "asymmetry": 0.07, "isotope": "2H", "quadrupole_coupling_size_MHz": 0.198, "highest_NQR_line_MHz": 0.152}, "H22": {"Vzz_1e21_V_per_m2": 2.89, "asymmetry": 0.07, "isotope": "2H", "quadrupole_coupling_size_MHz": 0.199, "highest_NQR_line_MHz": 0.153}, "O1": {"Vzz_1e21_V_per_m2": 15.0, "asymmetry": 0.35, "isotope": "17O", "quadrupole_coupling_size_MHz": 9.25, "highest_NQR_line_MHz": 2.71}, "O2": {"Vzz_1e21_V_per_m2": -14.3, "asymmetry": 0.04, "isotope": "17O", "quadrupole_coupling_size_MHz": 8.87, "highest_NQR_line_MHz": 2.66}, "O3": {"Vzz_1e21_V_per_m2": -16.2, "asymmetry": 0.13, "isotope": "17O", "quadrupole_coupling_size_MHz": 10.0, "highest_NQR_line_MHz": 2.99}, "N1": {"Vzz_1e21_V_per_m2": -5.91, "asymmetry": 0.59, "isotope": "14N", "quadrupole_coupling_size_MHz": 2.92, "highest_NQR_line_MHz": 2.62}, "N2": {"Vzz_1e21_V_per_m2": -9.19, "asymmetry": 0.81, "isotope": "14N", "quadrupole_coupling_size_MHz": 4.54, "highest_NQR_line_MHz": 4.33}, "N3": {"Vzz_1e21_V_per_m2": -11.2, "asymmetry": 0.26, "isotope": "14N", "quadrupole_coupling_size_MHz": 5.54, "highest_NQR_line_MHz": 4.52}, "Br": {"Vzz_1e21_V_per_m2": 73.2, "asymmetry": 0.08, "Vzz_axis": "towards a neighbouring C", "isotope": "79Br", "quadrupole_coupling_size_MHz": 546, "highest_NQR_line_MHz": 274}}}, "structure": {"cell": {"a": 5.558, "b": 7.831, "c": 11.921, "alpha": 80.82, "beta": 88.17, "gamma": 74.05}, "sites": [["C", "1a", 0, 0, 0], ["C", "1a", -0.0006, 0.8135, 0.9855], ["C", "1a", 0.0281, 0.2303, 0.7544], ["C", "1a", 0.0769, 0.2363, 0.6393], ["C", "1a", 0.0619, 0.9356, 0.3242], ["C", "1a", 0.0795, 0.3196, 0.1263], ["C", "1a", 0.1279, 0.9477, 0.2097], ["C", "1a", 0.1514, 0.5911, 0.8563], ["C", "1a", 0.2417, 0.4437, 0.2654], ["C", "1a", 0.2344, 0.8429, 0.4099], ["C", "1a", 0.3338, 0.5696, 0.7758], ["C", "1a", 0.3738, 0.8638, 0.1829], ["C", "1a", 0.4217, 0.288, 0.3378], ["C", "1a", 0.4479, 0.71, 0.7796], ["C", "1a", 0.4766, 0.7602, 0.3797], ["C", "1a", 0.549, 0.7692, 0.2671], ["C", "1a", 0.7016, 0.0894, 0.7343], ["C", "1a", 0.7527, 0.0928, 0.619], ["C", "1a", 0.7912, 0.1438, 0.9281], ["C", "1a", 0.8385, 0.1584, 0.8026], ["C", "1a", 0.8605, 0.2538, 0.097], ["C", "1a", 0.9388, 0.1679, 0.5712], ["C", "1a", 0.9336, 0.0434, 0.1191], ["H", "1a", 0.0184, 0.5168, 0.8868], ["H", "1a", 0.139, 0.2784, 0.8088], ["H", "1a", 0.1506, 0.5494, 0.3144], ["H", "1a", 0.1773, 0.0258, 0.9723], ["H", "1a", 0.2238, 0.2936, 0.6023], ["H", "1a", 0.1797, 0.8328, 0.4982], ["H", "1a", 0.3306, 0.2398, 0.4139], ["H", "1a", 0.3331, 0.501, 0.1925], ["H", "1a", 0.3833, 0.4675, 0.7218], ["H", "1a", 0.4348, 0.8669, 0.0955], ["H", "1a", 0.4904, 0.1765, 0.2901], ["H", "1a", 0.5805, 0.3302, 0.3637], ["H", "1a", 0.5537, 0.0338, 0.772], ["H", "1a", 0.6026, 0.7382, 0.73], ["H", "1a", 0.614, 0.1078, 0.9456], ["H", "1a", 0.6449, 0.0385, 0.5666], ["H", "1a", 0.7364, 0.7014, 0.2435], ["H", "1a", 0.7034, 0.3072, 0.1502], ["H", "1a", 0.624, 0.3952, 0.9655], ["H", "1a", 0.7605, 0.0069, 0.143], ["H", "1a", 0.8709, 0.9973, 0.3473], ["H", "1a", 0.9748, 0.1754, 0.4809], ["O", "1a", 0.0392, 0.386, 0.2242], ["O", "1a", 0.2697, 0.3068, 0.0718], ["O", "1a", 0.8636, 0.7304, 0.0358], ["N", "1a", 0.1614, 0.7386, 0.9024], ["N", "1a", 0.3439, 0.8128, 0.8552], ["N", "1a", 0.7949, 0.3049, 0.9758], ["Br", "1a", 0.7107, 0.6216, 0.4948]], "relaxed_in": "r²SCAN+rVV10", "starting_structure": "a measured one from the Crystallography Open Database"}, "ground_state": {"method": "r²SCAN+rVV10", "program": "dft", "energy_above_hull_meV_per_atom": 233, "magnetic_order": "none"}, "notes_on_the_results": {"notes": ["By Löwdin's projections, Br's p orbital along the axis of Vzz holds 1.20 electrons, and the two across it 1.94 each on average. These counts move charge from anions to cations, so they compare only between sites with like neighbours, and to about 0.03 electron. In our tests such counts followed large changes of a gradient, but not always those of about 10%.", "Where the asymmetry is near 1, Vzz's sign and axis say little.", "The remaining notes are on the crystal's structure and ground state.", "Its volume ends 6% smaller than in the measured structure from which it began. The calculation leaves out thermal and zero-point expansion."]}, "run_times": {"this_property": ["r²SCAN+rVV10 single point with electric field gradients (52 atoms, 100 k-points): 39 s on 16 vCPUs (AMD EPYC).", "r²SCAN+rVV10 single point (52 atoms, 100 k-points): 63 s on 16 vCPUs (AMD EPYC).", "Together these used 27 vCPU-minutes."]}}